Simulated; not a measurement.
{"formula": "LaPdAl4Ge2", "space_group": "R-3m", "property": "optical response and colour of a metal", "method": {"name": "r²SCAN", "program": "dft", "known_error": "In our tests on 21 metals, its reflectance near 633 nm missed the measured one by 4 percentage points in the median, but by 19 to 28 in copper, TiN and AuAl₂, and in an earlier test by 38 in VN."}, "notes": ["The spectrum is that of independent particles, without local fields or spin–orbit coupling. The free electrons' damping isn't calculated, but taken as 0.1 eV. The transitions between bands are smeared by 0.1 eV, and their lifetimes, which would smooth peaks and dips, are left out.", "A reflectance is a flat surface's at normal incidence, and the colour is that of its mirror reflection in daylight. They and ε are means over polarisations. The film is free-standing and has that mean ε, and the sunlight is AM1.5G. The sphere is far smaller than the wavelength, and a value for a range is a mean over photon energy. The dip is the lowest clear local minimum from 390 to 750 nm, and its place is only rough.", "r²SCAN misplaces the f levels of La, so the transitions from or to them are unreliable.", "The lowest plasmon is taken as the first energy at which ε₁ rises through zero with an ε₂ under 2, or under 5 if that zero is sharp. The strongest peak of energy loss can lie far higher. Over 8 eV ε₁ often grazes zero, so the plasmon can be many eV wide, and another zero could have counted. Its energy hasn't been tested against measurement."], "structure": {"cell": {"a": 4.196, "c": 32.165}, "sites": [["La", "3a", 0, 0, 0], ["Pd", "3b", 0, 0, 0.5], ["Al", "6c", 0, 0, 0.1903], ["Al", "6c", 0, 0, 0.4217], ["Ge", "6c", 0, 0, 0.2737]], "relaxed_in": "r²SCAN", "starting_structure": "a guess, made by putting other elements into another crystal's structure, and relaxing or resizing it with learned potentials"}, "values": {"unscreened_plasma_energy_of_free_electrons_eV": 3.43, "least_unscreened_plasma_energy_over_polarisations_eV": 2.32, "polarisation_of_plasmon_and_onset": "across c", "lowest_plasmon_eV": 15.06, "interband_onset_eV": null, "reflectance_percent": {"450 nm": 51, "550 nm": 53, "633 nm": 53, "650 nm": 52}, "permittivity_at_633_nm": {"ε1": 12, "ε2": 26}, "dip_in_reflectance": {"wavelength_nm": 390, "reflectance_percent": 42}, "interband_ε2": {"0.5 eV": 23, "0.75 eV": 28, "1 eV": 17, "1.25 eV": 16, "1.5 eV": 13, "2 eV": 26, "3 eV": 13, "5 eV": 9.7}, "colour_CIELAB": {"L*": 78, "a*": -2, "b*": 2, "C*": 3}, "sunlight_absorbed_by_an_opaque_piece_percent": 50, "daylight_through_a_10_nm_film_percent": 18, "width_of_hyperbolic_range_eV": 0.0, "absorption_of_a_small_sphere_in_water_um2_per_um3": {"400 to 700 nm": 13, "700 to 1350 nm": 5.1}, "mean_interband_ε2_from_800_to_2500_nm": 19}, "ground_state": {"method": "r²SCAN", "program": "dft", "energy_above_hull_meV_per_atom": 0, "magnetic_order": "none"}, "notes_on_the_results": {"notes": ["The free electrons' plasma energy is 3.43 eV (3.9 across c and 2.3 along c). The plasmon is given for light polarised across c, where the crystal conducts best. That polarisation's ε₁ first rises through zero at 1.04 eV, but with an ε₂ of 16 that is too damped to count as a plasmon. The lowest zero that is sharp, or has little loss, is the plasmon at 15.06 eV.", "Up to 8 eV, the mean ε₂ of the transitions between bands has local peaks of 28 at 0.7 eV, 26 at 2.0 eV and 18 at 3.6 eV. For light polarised across c, the ε₂ of the transitions between bands is already over 1 at 0.3 eV, the lowest energy that is looked at, so no onset is given. A clear window, in which it stays under 1 just above the plasmon, is looked for only where the plasmon lies under 5 eV.", "Between 0.5 and 5 eV, a small sphere of it in water absorbs with its most prominent peak at 3.00 eV, where its cross-section for each volume is 22 μm² per μm³ and ε is 0.63 + 11i for the polarisation that absorbs most. By 5 eV that cross-section has risen further, to 52. The sphere's plasmon needs ε₁ near −3.5 and a small ε₂.", "From 0.32 eV to 1.03 eV, ε₁ is negative for one polarisation and positive for another, and that is the widest of several such stretches. But to count as hyperbolic it has to be larger in size than ε₂ in both, and no such range is 0.05 eV wide. Within that stretch it comes nearest at 0.48 eV, where ε is −26 + 33i across c and 20 + 32i along c."]}, "run_times": {"this_property": ["r²SCAN single point with independent-particle optics (8 atoms, 432 k-points, 65 empty bands, k·p interpolation between the k-points): 8.4 min on 4 vCPUs (AMD EPYC)."]}}